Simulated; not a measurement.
{"formula": "Ta4GaC2P", "space_group": "P-6m2", "property": "relaxed structure and formation energy", "method": {"name": "r²SCAN", "program": "dft", "known_error": "On alloys and other crystals with few anions or none in our tests, it missed measured formation enthalpies by 0.05 eV per atom and volumes by 1.5% on average. Its competing phases and elements may have used any of our builds. Put on one zero, their energies agreed within 0.13 meV per atom in nine of ten, but about one magnetic run in fifty ended in another state."}, "notes": ["A learned potential took the relaxation's first steps, and DFT finished it. No distortion of lower symmetry was looked for, except any that an order of spins or orbitals brings, so the crystal may be unstable against one.", "The values with spin–orbit coupling rest on a further run, with no atom moved. All the others leave it out.", "The hull is built from a list of measured and predicted phases of these elements, in the same method. Most of those were relaxed by a learned potential and then loosely by DFT, which in a few left the potential's cell as it was.", "In our tests the cohesive energies of 22 transition metals missed by 0.4 eV per atom on average, and a compound carries its elements' errors in proportion.", "The states at the Fermi level are averaged over about 0.1 eV.", "A label such as Ta1 counts that element's sites, in the structure's order.", "Our list of phases has no other structure of this formula, so none was compared."], "structure": {"cell": {"a": 3.222, "c": 12.337}, "sites": [["Ta", "2g", 0, 0, 0.3594], ["Ta", "2h", "1/3", "2/3", 0.1695], ["Ga", "1a", 0, 0, 0], ["C", "2i", "2/3", "1/3", 0.2614], ["P", "1d", "1/3", "2/3", 0.5]], "relaxed_in": "r²SCAN", "before_relaxation": {"source": "a calculated one from the Open Quantum Materials Database", "space_group": "P-6m2", "cell": {"a": 3.22, "c": 12.517}, "sites": [["Ta", "2g", 0, 0, 0.3593], ["Ta", "2h", "1/3", "2/3", 0.1696], ["Ga", "1a", 0, 0, 0], ["C", "2i", "2/3", "1/3", 0.2615], ["P", "1d", "1/3", "2/3", 0.5]]}}, "values": {"formation_energy_eV_per_atom": -0.7, "energy_above_hull_meV_per_atom": 37, "cohesive_energy_eV_per_atom": 7.36, "band_gap_eV": 0.0, "states_at_fermi_level_per_eV_per_atom": 0.31, "unenhanced_sommerfeld_coefficient_mJ_per_K2_per_mol_of_atoms": 0.72, "density_g_per_cm3": 12.7, "volume_Å3_per_atom": 13.87, "magnetic_order": "none", "formation_energy_with_spin_orbit_eV_per_atom": -0.697, "band_gap_with_spin_orbit_eV": 0.0, "states_at_fermi_level_with_spin_orbit_per_eV_per_atom": 0.29, "dimensions_of_bonding": 3, "is_polar": false, "nearest_neighbours_Å": {"Ta–C": 2.18, "Ta–P": 2.54, "Ta–Ga": 2.8}, "neighbours": {"Ta1": "3 C at 2.22 Å, 3 P at 2.54 Å and 10 Ta (3 at 2.99, 6 at 3.22 and 1 at 3.47 Å) [TaC₃P₃ octahedron, angles 79 to 94°]", "Ta2": "3 C at 2.18 Å, 3 Ga at 2.80 Å and 9 Ta (3 at 2.99 and 6 at 3.22 Å)", "Ga": "6 Ta at 2.80 Å and 6 Ga at 3.22 Å [distorted anticuboctahedron]", "C": "6 Ta (3 at 2.18 and 3 at 2.22 Å)", "P": "6 Ta at 2.54 Å"}, "lowest_mixture_of_other_formulas": [{"formula": "Ta3GaC2", "space_group": "P6_3/mmc", "share_of_atoms": 0.75, "formation_energy_eV_per_atom": -0.64, "structure_is_by_analogy": true}, {"formula": "TaP", "space_group": "I4_1md", "share_of_atoms": 0.25, "formation_energy_eV_per_atom": -1.028, "structure_is_from": "the Materials Project"}], "energy_above_that_mixture_meV_per_atom": 37}, "notes_on_the_results": {"notes": ["Through its 3 C and 3 P, Ta1 shares a face with 1 Ta, edges with 9 Ta, and corners with 9 Ta (Ta–C/P–Ta 137 to 178°). Through its 3 C, Ta2 shares edges with 3 Ta, and corners with 9 Ta (Ta–C–Ta 95 to 178°). That count leaves out Ga.", "The formation energy is relative to bcc Ta, α-Ga, graphite and black P (measured enthalpies usually start from red P or else from white P, which lies higher).", "No lower state came from starting with parallel spins."]}, "run_times": {"relaxation_and_ground_state": ["The learned potential PET-MAD, first guess at the structure, which DFT may not use (8 atoms): 14 s on 4 vCPUs (AMD EPYC).", "r²SCAN single point, 5 runs (8 atoms): from 7 s (363 k-points, light settings) to 16 s (900 k-points) on 4 vCPUs (AMD EPYC), summing to 53 s.", "r²SCAN relaxation (8 atoms, 432 k-points, 6 steps): 14 s on 4 vCPUs (AMD EPYC).", "r²SCAN relaxation (8 atoms, 900 k-points, 4 steps): 11 s on 16 vCPUs (AMD EPYC).", "r²SCAN single point with band energies (8 atoms, 576 k-points, bands at 184 k-points): 19 s on 4 vCPUs (AMD EPYC).", "r²SCAN single point with density of states (8 atoms, 243 k-points, 1,944-point k-mesh for the density of states): 17 s on 4 vCPUs (AMD EPYC).", "r²SCAN+SOC single point with density of states (8 atoms, 243 k-points, 1,944-point k-mesh for the density of states): 16 s on 16 vCPUs (AMD EPYC).", "Together these used 15 vCPU-minutes."]}}